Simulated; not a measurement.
{"film": "amorphous In–Zn oxide (In:Zn = 1:5)", "defect": "an oxygen vacancy", "method": "Plane-wave PAW DFT in VASP 6.6.1, with the potentials In_d, Ga_d_GW, Zn, O and H, at 450 eV, in a periodic amorphous cell of about 72 metal atoms, made self-consistent at the one k-point (¼, ¼, ¼). Each run begins with a rough one in PBEsol, which in a charged cell gives a BRMIX warning, as it starts from neutral atoms. Every run is a single point at a structure that r²SCAN relaxed in our DFT code, in a cell that a learned potential had quenched. A defect's structure is a minimum from a search about one site. It needn't be the lowest there, nor its charge the stable one. The cell has one defect for about 100 O, and a uniform background cancels any charge. Its O are matched to the perfect film's by the least movement, which also names any vacant site, and a distance from the defect is from the nearest of that site and its H. The O K edge is the absorption of X-rays by one O's 1s electron, in the dipole approximation, as the mean of three polarisations. The cell is made self-consistent, without spin, with a whole 1s electron or half of one taken from that O and from the cell, in the meta-GGA r²SCAN or LAK. With that density held, the empty levels are found at four special k-points. A line's energy is its level, plus the cost in total energy of the whole hole in the same functional, plus one constant for each method, which puts crystalline ZnO's highest peak at 537.6 eV, the median of seven published spectra, which span 1.1 eV. Lines are Gaussians, 1 eV wide at half height, and there are no vibrations or excitations of a second electron. Everything is for 528 to 548 eV. The edge is where the cross-section first reaches 0.25 Mb, the mean energy is weighted by it, and a peak is a maximum that stands out by 3% of the highest. An initial-state shift is the depth of r²SCAN's 1s level with no hole, less the mean in the perfect cell. For that, the levels of the half of the atoms that lie furthest from the defect are aligned with the perfect cell's. The O is the hydroxyl's, or at a vacancy the one within 4 Å whose level the vacancy changes most, up or down. It's compared with the O at the same site of the perfect film. A film's spectrum would be the mean over all its O. The initial-state shifts aren't corrected for the charged defect's periodic images or background. In, Ga and Zn count as bonded to O within 2.65, 2.35 and 2.5 Å, and to H within 2.45, 2.2 and 2.25, and H to O within 1.3.", "film's_making": "The film is modelled by 6 cubic, periodic and stoichiometric cells of 150 atoms, with no surface and no hydrogen of their own. A learned potential cooled each from a melt, at 30 K/ps from 1,900 to 700 K, at no pressure. Most compositions were cooled more slowly, but those like this one then tend to crystallise. 2 more of this film's cells were dropped for beginning to crystallise. r²SCAN relaxed the cells to zero pressure, though a cube keeps a shear stress of about 1 GPa, and aged them: it put a vacancy (neutral, and +2) or a proton at each O, or a hydride beside each metal atom, relaxed, undid that and relaxed again, and kept any form that was over 0.04 eV lower with no O–O or metal–metal bond. A wider search can still find lower ones. A sputtered or ALD film isn't made so, and its structure may differ.", "known_errors": "At three sites in r²SCAN with a whole hole, a 3×3×3 mesh in place of the four k-points changed the cross-section by 1% on average, and moved the edge and peaks by at most 0.1 eV, though a faint peak can come or go. No larger cell was tried, and no second code has repeated a spectrum.", "lab_check": "Six measured peaks of crystalline β-Ga₂O₃, In₂O₃ and Mg(OH)₂ were compared with our nearest ones. On the scale that we had fixed beforehand, from the highest peaks of ZnO and MgO, r²SCAN's with a whole hole were 1.0 eV off on average, or 30% of the peaks' spacing, which misses our bar of 15%. That matched different peaks of MgO, so after seeing the spectra we set the scale here on ZnO alone. On it the miss is 0.5 eV (15%) with a whole hole in either functional, which is no fresh test. Half a hole does as well on the oxides, but gives no separate first peak in the hydroxide. The heights weren't checked, and we found no measured spectrum of a film like these or of a defect.", "series": "O K edges: oxygen vacancies in amorphous In–Zn oxide (In:Zn = 1:5)", "cell": {"name": "cell 3, site 88", "atoms_with_no_defect": "In12 Zn60 O78", "side_Å": 12.24, "film's_density_g/cm³": 5.92}, "charge": "+2", "metals_about_the_vacant_site_in_the_perfect_film": "Zn4", "atoms_within_4_Å_of_the_defect_or_described_below,_by_their_numbers_in_this_cell,_xyz_in_Å": "the vacant site: 0.00 0.00 0.00; O 126: 0.29 1.56 -0.28; Zn 55: -1.25 1.15 0.74; Zn 43: -0.22 0.20 -1.83; Zn 38: 1.89 0.78 0.59; Zn 24: 0.38 -2.23 -0.08; O 119: 1.93 -1.20 0.25; O 124: 0.39 -1.63 -2.08; O 125: -1.63 0.23 2.37; O 85: -2.22 0.13 -1.91; O 92: -1.58 -2.62 -0.48; Zn 21: -3.00 -1.32 -0.83; Zn 59: -0.65 -1.32 3.13; O 123: 3.23 1.02 -0.90; O 96: 0.47 1.50 -3.13; O 112: -2.91 2.13 0.68; O 129: 1.04 -2.11 2.86; O 76: 2.95 0.55 2.24; Zn 63: 1.04 3.52 -0.76; Zn 58: 2.42 1.20 -2.64; Zn 42: -3.17 -1.03 2.10; In 9: 2.96 -1.62 2.11; Zn 32: -0.85 -3.16 -2.30", "about_this_form": ["A wider search in r²SCAN has since found a lower form at this site and charge.", "The film doesn't go back once this defect is undone, so its changes include a lasting rearrangement."], "O": "atom 126", "is": "the most changed O within 4 Å", "neighbours_(and_how_many_O_each_metal_has)": "Zn at 1.89 Å (3 O), Zn at 1.98 Å (4 O), Zn at 2.13 Å (4 O), Zn at 2.15 Å (4 O)", "from_the_defect_Å": 1.61, "in_the_perfect_film": "Zn at 1.88 Å (4 O), Zn at 1.98 Å (4 O), Zn at 2.12 Å (4 O), In at 2.30 Å (6 O)", "moved_from_there_Å": 1.51, "initial-state_shift_in_r²SCAN_eV": 0.8, "of_which_the_change_from_the_perfect_film_eV": 0.67, "absorption_in_the_perfect_film": {"cross-section_in_Mb_at_every_0.5_eV_from_528_eV": {"r²SCAN, whole hole": "0.00 0.00 0.00 0.00 0.00 0.03 0.09 0.26 0.46 0.60 0.74 0.84 0.89 0.87 0.78 0.76 0.79 0.81 0.81 0.80 0.71 0.55 0.42 0.41 0.44 0.48 0.52 0.50 0.45 0.43 0.45 0.45 0.45 0.45 0.46 0.43 0.39 0.38 0.37 0.37 0.37", "r²SCAN, half a hole": "0.00 0.00 0.00 0.00 0.02 0.07 0.17 0.32 0.47 0.61 0.74 0.85 0.89 0.85 0.84 0.88 0.95 1.02 1.01 1.00 0.87 0.66 0.56 0.54 0.57 0.62 0.61 0.55 0.52 0.54 0.57 0.56 0.54 0.54 0.51 0.47 0.46 0.44 0.43 0.42 0.42", "LAK, whole hole": "0.00 0.00 0.00 0.00 0.01 0.04 0.12 0.30 0.49 0.62 0.74 0.83 0.86 0.83 0.75 0.73 0.76 0.77 0.77 0.77 0.69 0.53 0.41 0.39 0.42 0.46 0.50 0.49 0.45 0.43 0.43 0.44 0.44 0.44 0.45 0.42 0.38 0.37 0.36 0.37 0.37"}, "peaks_in_eV_(and_Mb)": {"r²SCAN, whole hole": "534.1 (0.89), 536.9 (0.81), 541.0 (0.52), 544.9 (0.46)", "r²SCAN, half a hole": "534.0 (0.89), 536.6 (1.02), 540.6 (0.62), 543.1 (0.57)", "LAK, whole hole": "534.1 (0.86), 536.8 (0.78), 541.1 (0.50)"}, "edge_eV": {"r²SCAN, whole hole": 531.48, "r²SCAN, half a hole": 531.26, "LAK, whole hole": 531.38}, "mean_energy_eV": {"r²SCAN, whole hole": 538.61, "r²SCAN, half a hole": 538.73, "LAK, whole hole": 538.55}}, "absorption_with_the_defect": {"cross-section_in_Mb_at_every_0.5_eV_from_528_eV": {"r²SCAN, whole hole": "0.00 0.00 0.00 0.00 0.00 0.01 0.06 0.19 0.44 0.65 0.85 1.06 1.11 1.09 1.00 0.84 0.74 0.73 0.75 0.65 0.50 0.42 0.41 0.40 0.40 0.46 0.47 0.45 0.43 0.40 0.37 0.36 0.38 0.40 0.38 0.36 0.40 0.41 0.42 0.44 0.44", "r²SCAN, half a hole": "0.00 0.00 0.00 0.00 0.01 0.03 0.11 0.29 0.47 0.64 0.83 1.00 1.13 1.18 1.13 1.05 1.00 1.01 0.98 0.80 0.62 0.56 0.53 0.50 0.55 0.58 0.57 0.54 0.49 0.44 0.43 0.44 0.47 0.45 0.42 0.44 0.44 0.45 0.47 0.48 0.50", "LAK, whole hole": "0.00 0.00 0.00 0.00 0.00 0.02 0.09 0.24 0.50 0.71 0.93 1.08 1.07 1.03 0.93 0.77 0.68 0.69 0.70 0.59 0.46 0.40 0.40 0.39 0.39 0.44 0.46 0.44 0.42 0.39 0.35 0.34 0.36 0.39 0.38 0.37 0.40 0.41 0.41 0.43 0.43"}, "peaks_in_eV_(and_Mb)": {"r²SCAN, whole hole": "533.9 (1.11), 540.8 (0.48), 544.5 (0.40)", "r²SCAN, half a hole": "534.5 (1.18), 540.4 (0.58), 544.1 (0.47)", "LAK, whole hole": "533.6 (1.09), 540.8 (0.46)"}, "edge_eV": {"r²SCAN, whole hole": 531.63, "r²SCAN, half a hole": 531.41, "LAK, whole hole": 531.52}, "mean_energy_eV": {"r²SCAN, whole hole": 538.36, "r²SCAN, half a hole": 538.43, "LAK, whole hole": 538.29}}, "change_from_the_perfect_film_eV": {"edge": {"r²SCAN, whole hole": 0.15, "r²SCAN, half a hole": 0.15, "LAK, whole hole": 0.15}, "mean energy": {"r²SCAN, whole hole": -0.25, "r²SCAN, half a hole": -0.31, "LAK, whole hole": -0.26}}, "run_times": ["r²SCAN ground state, with core levels and field gradients, in VASP, 2 runs (149 to 150 atoms): 365 to 383 s each on 16 vCPUs (AMD EPYC, Intel Xeon).", "r²SCAN single point with a core hole, and its absorption at that density, in VASP, 2 runs (149 to 150 atoms): 1,042 to 1,810 s each on 16 vCPUs (AMD EPYC, Intel Xeon).", "r²SCAN single point with half a core hole, and its absorption at that density, in VASP, 2 runs (149 to 150 atoms): 911 to 1,693 s each on 16 vCPUs (AMD EPYC, Intel Xeon).", "LAK single point with a core hole, and its absorption at that density, in VASP, 2 runs (149 to 150 atoms): 1,240 to 1,817 s each on 16 vCPUs (AMD EPYC, Intel Xeon).", "LAK ground state, with core levels and field gradients, in VASP, 2 runs (149 to 150 atoms): 455 to 459 s each on 16 vCPUs (AMD EPYC)."]}